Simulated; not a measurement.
{"material": "K(110) on SiC(110) (zinc blende structure)", "family": "metal films on covalent crystals", "design": {"metal": "K(110)", "substrate": "SiC(110)"}, "interface": "K(110) on SiC(110) (zinc blende structure)", "metal_structure": "bcc", "model": "A clean film on a clean face, at 0 K. It is strained to a common cell with at least six of its atoms to a layer, and never to a smaller one or a multiple of that, even where the two lattices match, so it usually meets the face at many different sites. The work of adhesion is the work to part them, or twice the metal's surface energy if that is less. The contact angle follows from it by the Young–Dupré equation.", "method": "r²SCAN+rVV10 with PAW at 450 eV, in the DFT code. The learned potential PET-MAD searched for the face's reconstruction and the film's placing, and DFT relaxed the lowest that it found, with the ceramic's lower half held and the film's outer layers rigid. There is no dipole correction. Each material's crystal and surface energy, and an insulator's band edges, were calculated once beforehand, and aren't among this design's timed runs.", "check_against_measurements": {"summary": "This method failed its check. The work of adhesion was compared with published wetting, mostly read at second hand. Nearly all is of liquid drops, whose works were divided by 0.78, the median ratio of the liquids' measured tensions to the calculated surface energies. On 27 pairs, changes were 0.65 J/m² off, where 0.45 was allowed and predicting none gives 0.61, and the values were 0.7 J/m² too high on average, perhaps because the measured faces were oxidised. Changes of metal on one crystal were 0.44 off, against 0.70, and changes of crystal 0.92, against 0.36. The angle was not scored, and the height and the barrier are unchecked. Only six of the listed crystals were compared, and no film of Sb, Bi or a compound.", "properties": {}}, "warnings": ["A barrier below about 1 eV may be no barrier at all, since r²SCAN's Fermi level stops near its own conduction edge, which lies up to 0.8 eV below HSE06's."], "caution": "Some of these results are doubtful; see the notes after them.", "work_of_adhesion_J_per_m2": 0.26, "work_to_part_J_per_m2": 1.03, "work_to_part_before_sides_relax_J_per_m2": 1.1, "work_to_part_by_PET_MAD_J_per_m2": 0.86, "given_back_as_sides_relax_J_per_m2": {"film": 0.03, "ceramic": 0.04}, "contact_angle_degrees": 0, "metal_surface_energy_J_per_m2": 0.13, "ceramic_surface_energy_mean_of_both_faces_J_per_m2": 3.4, "first_layer_above_highest_ceramic_atom_angstrom": 2.26, "first_layer_to_nearest_ceramic_atom": {"K–C": {"least_angstrom": 2.79, "mean_angstrom": 2.86, "film_atoms": 6, "film_atoms_near_the_least": 6, "near_means_within_angstrom": 0.35}, "K–Si": {"least_angstrom": 3.32, "mean_angstrom": 3.47, "film_atoms": 6, "film_atoms_near_the_least": 6, "near_means_within_angstrom": 0.35}}, "in_the_top_angstrom_of_a_cell_of_the_bare_face": "1 C and 1 Si", "area_angstrom2": 120.5, "film_principal_strains": [0.0053, 0.0053], "angle_as_laid_between_film_shortest_in_plane_bond_and_face_shortest_repeat_degrees": 38.9, "k_mesh": [3, 2, 1], "electron_barrier_with_HSE06_edges_eV": 0.12, "ceramic_HSE06_gap_on_its_mesh_eV": 2.22, "barrier_range_over_the_middle_atoms_eV": 0.18, "barrier_definition": "The bulk's HSE06 conduction edge, lined up on the electrostatic potential at the slab's middle atoms, less the slab's r²SCAN+rVV10 Fermi level. The range is the span of those atoms' line-ups. That span is between single sites of a thin, relaxed slab, and isn't the mean's error. In 173 test designs the innermost atoms alone moved the mean by at most about 0.25 eV.", "bulk_HSE06_and_r2SCAN_edges_seconds_on_16_CPUs": 9, "structure_relaxed_by_PET_MAD": {"cell_angstrom": [[3.077, 8.703, 0.0], [-12.308, 4.352, 0.0], [0.0, 0.0, 32.692]], "elements": ["C", "C", "C", "C", "C", "C", "C", "C", "C", "Si", "Si", "Si", "Si", "Si", "Si", "Si", "Si", "Si", "C", "C", "C", "C", "C", "C", "C", "C", "C", "Si", "Si", "Si", "Si", "Si", "Si", "Si", "Si", "Si", "C", "C", "C", "C", "C", "C", "C", "C", "C", "Si", "Si", "Si", "Si", "Si", "Si", "Si", "Si", "Si", "C", "C", "C", "C", "C", "C", "C", "C", "C", "Si", "Si", "Si", "Si", "Si", "Si", "Si", "Si", "Si", "C", "C", "C", "C", "C", "C", "C", "C", "C", "Si", "Si", "Si", "Si", "Si", "Si", "Si", "Si", "Si", "C", "C", "C", "C", "C", "C", "C", "C", "C", "Si", "Si", "Si", "Si", "Si", "Si", "Si", "Si", "Si", "K", "K", "K", "K", "K", "K", "K", "K", "K", "K", "K", "K", "K", "K", "K", "K", "K", "K", "K", "K", "K", "K", "K", "K"], "positions_angstrom": [[-7.686, 7.654, 5.5], [-7.686, 12.006, 5.5], [-4.609, 7.654, 5.5], [-7.686, 3.303, 5.5], [-1.532, 7.654, 5.5], [-4.609, 3.303, 5.5], [-10.763, 7.654, 5.5], [1.545, 7.654, 5.5], [-1.532, 3.303, 5.5], [-9.224, 4.153, 5.724], [-9.224, 8.504, 5.724], [-6.147, 4.153, 5.724], [-6.147, 8.504, 5.724], [-3.07, 4.153, 5.724], [-3.07, 8.504, 5.724], [-9.224, 12.856, 5.724], [0.007, 4.153, 5.724], [0.007, 8.504, 5.724], [-9.228, 5.474, 7.006], [-9.228, 9.826, 7.006], [-6.15, 5.474, 7.006], [-6.15, 9.826, 7.006], [-3.073, 5.474, 7.006], [-3.073, 9.826, 7.006], [0.004, 1.123, 7.006], [0.004, 5.474, 7.006], [-3.073, 1.123, 7.006], [-7.689, 6.537, 6.974], [-7.689, 10.889, 6.974], [-4.612, 6.537, 6.974], [-4.612, 10.889, 6.974], [-1.535, 6.537, 6.974], [-4.612, 2.186, 6.974], [-10.766, 6.537, 6.974], [1.542, 6.537, 6.974], [-1.535, 2.186, 6.974], [-7.693, 7.615, 8.569], [-7.693, 11.967, 8.569], [-4.616, 7.615, 8.569], [-7.693, 3.264, 8.569], [-1.539, 7.615, 8.569], [-4.616, 3.264, 8.569], [-10.77, 7.615, 8.569], [1.538, 7.615, 8.569], [-1.539, 3.264, 8.569], [-9.231, 4.352, 8.569], [-9.231, 8.703, 8.569], [-6.154, 4.352, 8.569], [-6.154, 8.703, 8.569], [-3.077, 4.352, 8.569], [-3.077, 8.703, 8.569], [0.0, 0.0, 8.569], [-0.0, 4.352, 8.569], [-0.0, 8.703, 8.569], [-9.23, 5.44, 10.117], [-9.23, 9.787, 10.122], [-6.153, 5.435, 10.122], [-6.155, 9.792, 10.126], [-3.078, 5.44, 10.125], [-3.076, 9.791, 10.117], [-0.001, 1.088, 10.124], [0.001, 5.439, 10.117], [-3.076, 1.083, 10.122], [-7.69, 6.524, 10.081], [-7.694, 10.876, 10.08], [-4.617, 6.525, 10.08], [-4.615, 10.876, 10.08], [-1.538, 6.523, 10.08], [-4.613, 2.172, 10.08], [-10.769, 6.524, 10.08], [1.541, 6.523, 10.08], [-1.54, 2.173, 10.079], [-7.687, 7.635, 11.673], [-7.694, 11.997, 11.661], [-4.618, 7.646, 11.662], [-7.694, 3.287, 11.666], [-1.54, 7.636, 11.666], [-4.61, 3.282, 11.673], [-10.771, 7.637, 11.67], [1.544, 7.633, 11.671], [-1.541, 3.295, 11.66], [-9.23, 4.361, 11.673], [-9.227, 8.705, 11.682], [-6.15, 4.353, 11.682], [-6.156, 8.718, 11.692], [-3.08, 4.365, 11.689], [-3.076, 8.711, 11.672], [-0.002, 0.012, 11.688], [-0.0, 4.36, 11.674], [0.004, 8.702, 11.68], [-9.233, 5.466, 13.215], [-9.222, 9.809, 13.233], [-6.147, 5.457, 13.234], [-6.158, 9.826, 13.268], [-3.082, 5.471, 13.262], [-3.078, 9.818, 13.21], [-0.006, 1.122, 13.256], [-0.004, 5.466, 13.216], [-3.068, 1.101, 13.228], [-7.687, 6.297, 12.915], [-7.695, 10.68, 12.917], [-4.618, 6.326, 12.914], [-4.616, 10.669, 12.924], [-1.542, 6.316, 12.924], [-4.608, 1.943, 12.914], [-10.772, 6.313, 12.924], [1.544, 6.29, 12.909], [-1.543, 1.973, 12.909], [-9.503, 17.248, 15.679], [-7.786, 21.666, 15.474], [-13.995, 17.406, 15.526], [-15.665, 12.953, 15.688], [-17.08, 21.718, 15.534], [-18.543, 17.162, 15.642], [-7.121, 18.843, 19.484], [-8.624, 14.457, 19.507], [-11.612, 19.062, 19.515], [-13.127, 14.71, 19.466], [-14.75, 23.286, 19.605], [-16.295, 18.962, 19.534], [-10.105, 16.73, 23.443], [-8.566, 21.081, 23.443], [-13.695, 19.63, 23.443], [-15.233, 15.279, 23.443], [-17.285, 22.532, 23.443], [-18.823, 18.18, 23.443], [-7.541, 17.455, 27.192], [-9.079, 13.103, 27.192], [-11.131, 20.356, 27.192], [-12.669, 16.004, 27.192], [-14.72, 23.257, 27.192], [-16.259, 18.905, 27.192]]}, "structure_relaxed_by_DFT": {"cell_angstrom": [[3.077, 8.703, 0.0], [-12.308, 4.352, 0.0], [0.0, 0.0, 32.692]], "elements": ["C", "C", "C", "C", "C", "C", "C", "C", "C", "Si", "Si", "Si", "Si", "Si", "Si", "Si", "Si", "Si", "C", "C", "C", "C", "C", "C", "C", "C", "C", "Si", "Si", "Si", "Si", "Si", "Si", "Si", "Si", "Si", "C", "C", "C", "C", "C", "C", "C", "C", "C", "Si", "Si", "Si", "Si", "Si", "Si", "Si", "Si", "Si", "C", "C", "C", "C", "C", "C", "C", "C", "C", "Si", "Si", "Si", "Si", "Si", "Si", "Si", "Si", "Si", "C", "C", "C", "C", "C", "C", "C", "C", "C", "Si", "Si", "Si", "Si", "Si", "Si", "Si", "Si", "Si", "C", "C", "C", "C", "C", "C", "C", "C", "C", "Si", "Si", "Si", "Si", "Si", "Si", "Si", "Si", "Si", "K", "K", "K", "K", "K", "K", "K", "K", "K", "K", "K", "K", "K", "K", "K", "K", "K", "K", "K", "K", "K", "K", "K", "K"], "positions_angstrom": [[-7.686, 7.654, 5.5], [-7.686, 12.006, 5.5], [-4.609, 7.654, 5.5], [-7.686, 3.303, 5.5], [-1.532, 7.654, 5.5], [-4.609, 3.303, 5.5], [-10.763, 7.654, 5.5], [1.545, 7.654, 5.5], [-1.532, 3.303, 5.5], [-9.224, 4.153, 5.724], [-9.224, 8.504, 5.724], [-6.147, 4.153, 5.724], [-6.147, 8.504, 5.724], [-3.07, 4.153, 5.724], [-3.07, 8.504, 5.724], [-9.224, 12.856, 5.724], [0.007, 4.153, 5.724], [0.007, 8.504, 5.724], [-9.228, 5.474, 7.006], [-9.228, 9.826, 7.006], [-6.15, 5.474, 7.006], [-6.15, 9.826, 7.006], [-3.073, 5.474, 7.006], [-3.073, 9.826, 7.006], [0.004, 1.123, 7.006], [0.004, 5.474, 7.006], [-3.073, 1.123, 7.006], [-7.689, 6.537, 6.974], [-7.689, 10.889, 6.974], [-4.612, 6.537, 6.974], [-4.612, 10.889, 6.974], [-1.535, 6.537, 6.974], [-4.612, 2.186, 6.974], [-10.766, 6.537, 6.974], [1.542, 6.537, 6.974], [-1.535, 2.186, 6.974], [-7.693, 7.615, 8.569], [-7.693, 11.967, 8.569], [-4.616, 7.615, 8.569], [-7.693, 3.264, 8.569], [-1.539, 7.615, 8.569], [-4.616, 3.264, 8.569], [-10.77, 7.615, 8.569], [1.538, 7.615, 8.569], [-1.539, 3.264, 8.569], [-9.231, 4.352, 8.569], [-9.231, 8.703, 8.569], [-6.154, 4.352, 8.569], [-6.154, 8.703, 8.569], [-3.077, 4.352, 8.569], [-3.077, 8.703, 8.569], [0.0, 0.0, 8.569], [0.0, 4.352, 8.569], [0.0, 8.703, 8.569], [-9.233, 5.442, 10.107], [-9.232, 9.79, 10.112], [-6.155, 5.439, 10.111], [-6.158, 9.795, 10.114], [-3.081, 5.444, 10.114], [-3.079, 9.794, 10.107], [-0.004, 1.092, 10.114], [-0.002, 5.442, 10.107], [-3.078, 1.087, 10.112], [-7.692, 6.527, 10.083], [-7.696, 10.881, 10.085], [-4.62, 6.53, 10.085], [-4.618, 10.88, 10.086], [-1.541, 6.528, 10.086], [-4.615, 2.175, 10.083], [-10.772, 6.528, 10.086], [1.539, 6.526, 10.083], [-1.542, 2.177, 10.084], [-7.691, 7.636, 11.652], [-7.7, 11.997, 11.642], [-4.623, 7.647, 11.642], [-7.699, 3.282, 11.646], [-1.545, 7.634, 11.648], [-4.614, 3.284, 11.652], [-10.776, 7.634, 11.647], [1.54, 7.635, 11.652], [-1.546, 3.295, 11.642], [-9.236, 4.363, 11.678], [-9.234, 8.706, 11.687], [-6.157, 4.354, 11.686], [-6.16, 8.726, 11.697], [-3.083, 4.373, 11.696], [-3.081, 8.716, 11.679], [-0.005, 0.021, 11.696], [-0.004, 4.363, 11.678], [-0.003, 8.706, 11.687], [-9.238, 5.458, 13.204], [-9.232, 9.795, 13.224], [-6.154, 5.443, 13.221], [-6.166, 9.816, 13.248], [-3.088, 5.463, 13.246], [-3.082, 9.81, 13.202], [-0.011, 1.112, 13.248], [-0.007, 5.457, 13.204], [-3.076, 1.093, 13.224], [-7.691, 6.282, 12.903], [-7.705, 10.682, 12.93], [-4.626, 6.33, 12.927], [-4.621, 10.681, 12.957], [-1.545, 6.328, 12.955], [-4.614, 1.935, 12.909], [-10.775, 6.327, 12.954], [1.54, 6.28, 12.903], [-1.549, 1.975, 12.923], [-9.442, 17.035, 15.576], [-7.811, 21.53, 15.419], [-13.955, 17.223, 15.439], [-15.582, 12.761, 15.607], [-17.061, 21.564, 15.439], [-18.605, 17.05, 15.584], [-7.046, 18.769, 19.457], [-8.574, 14.401, 19.506], [-11.526, 19.126, 19.488], [-13.047, 14.781, 19.435], [-14.677, 23.285, 19.58], [-16.202, 18.936, 19.498], [-10.106, 16.732, 23.414], [-8.567, 21.084, 23.414], [-13.696, 19.634, 23.414], [-15.234, 15.282, 23.414], [-17.286, 22.535, 23.414], [-18.824, 18.183, 23.414], [-7.542, 17.458, 27.162], [-9.08, 13.106, 27.162], [-11.132, 20.359, 27.162], [-12.67, 16.007, 27.162], [-14.722, 23.26, 27.162], [-16.26, 18.908, 27.162]]}, "work_of_adhesion_is_capped": "The calculated work to part is larger than the metal's own work of cohesion, so the work of adhesion is the latter. The work to part is the interface's, and a margin of under about 0.1 J/m² doesn't settle which would break first.", "notes_on_the_results": {"warnings": ["The first layer's atoms have moved sideways against one another by 1.2 Å in rms, so that layer has turned or rearranged under the rest of the film, and the results are for that structure. In PET-MAD this placing takes 0.86 J/m² to part, against a median of 0.85 for all 16."]}, "run_times": ["search of a film's placings with PET-MAD (132 atoms): 120 s on 16 vCPUs (AMD EPYC).", "r²SCAN+rVV10 relaxation of a slab, 5 runs (24 to 132 atoms): 14 to 370 s each on 16 vCPUs (AMD EPYC, Intel Xeon).", "r²SCAN+rVV10 levels of a slab (132 atoms): 56 s on 16 vCPUs (AMD EPYC)."]}